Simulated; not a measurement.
{"formula": "Y2AgCuO4", "space_group": "P-6m2", "property": "elastic stiffness", "method": {"name": "r²SCAN, from the stresses under strains of about 1% with the atoms relaxed, at 0 K", "program": "dft", "known_error": "In our tests of r²SCAN on semiconductors and insulators without moments, the bulk modulus was typically 6% from the measured one (167 crystals), and the shear modulus 4%, mostly too high (57)."}, "notes": ["The constants are the independent ones, in Voigt's notation, with x along a and y in the plane of a and b.", "The first three moduli are a polycrystal's, as Hill's means of Reuss's and Voigt's bounds, and they give the sound speeds and the Debye temperature. The hydrostatic bulk modulus is a single crystal's, in the limit of zero pressure. The minimum conductivity is Cahill's estimate of what vibrations alone would carry in the same solid fully disordered, at high temperature, and isn't the crystal's.", "An elastically stable crystal can still have unstable vibrations.", "The remaining notes are on the crystal's structure and ground state.", "r²SCAN binds monovalent Cu in oxides too weakly against divalent Cu and the metal, by about 0.1 eV for each Cu atom in our test against measurement. So it makes Cu₂O unstable against CuO and Cu, though the real one is stable.", "r²SCAN puts Cu's and Ag's filled d levels too high, so such a compound's gap is typically 0.8 to 1.5 eV too narrow, and can close."], "caution": "Some of these results are doubtful; see the notes after them.", "structure": {"cell": {"a": 3.518, "c": 11.87}, "sites": [["Ag", "1a", 0, 0, 0], ["Y", "2h", "1/3", "2/3", 0.2607], ["Cu", "1f", "2/3", "1/3", 0.5], ["O", "2g", 0, 0, 0.1734], ["O", "2i", "2/3", "1/3", 0.3476]], "relaxed_in": "r²SCAN", "starting_structure": "a calculated one from the Open Quantum Materials Database"}, "values": {"bulk_modulus_GPa": 121, "shear_modulus_GPa": 32.8, "young_modulus_GPa": 90.3, "poisson_ratio": 0.38, "elastically_stable": true, "elastic_constants_GPa": {"C11": 185, "C12": 65.4, "C13": 85.3, "C33": 275, "C44": 11.2}, "density_g_per_cm3": 5.39, "hydrostatic_bulk_modulus_GPa": 118, "bulk_modulus_bounds_GPa": [118, 124], "shear_modulus_bounds_GPa": [22.1, 43.6], "universal_anisotropy_index": 4.9, "bulk_over_shear_modulus": 3.69, "young_moduli_along_x_y_z_GPa": [149, 149, 217], "linear_compressibilities_along_x_y_z_per_TPa": [3.5, 3.5, 1.47], "longitudinal_sound_speed_km_per_s": 5.53, "transverse_sound_speed_km_per_s": 2.47, "mean_sound_speed_km_per_s": 2.78, "debye_temperature_K": 330, "minimum_lattice_thermal_conductivity_W_per_m_K": 0.92}, "ground_state": {"method": "r²SCAN", "program": "dft", "energy_above_hull_meV_per_atom": 76, "magnetic_order": "none"}, "notes_on_the_results": {"notes": ["The crystal is so anisotropic that its polycrystal's shear modulus, and what follows from that, is only a rough guide."]}, "run_times": {"this_property": ["r²SCAN relaxation in a fixed cell for the elastic constants, 3 runs (8 atoms, 192 k-points): from 10 s (1 step) to 19 s (4 steps) on 4 vCPUs (AMD EPYC), summing to 46 s.", "r²SCAN relaxation in a fixed cell for the elastic constants, 2 runs (8 atoms, 192 k-points, 4 steps): 13 to 16 s each on 16 vCPUs (AMD EPYC).", "Together these used 11 vCPU-minutes."]}}